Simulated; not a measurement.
{"title": "A matched pair for the selective deposition of Mo: MoCl₅, with SiMe₃(NMe₂) as the inhibitor, on Mo(110) and on fluorinated Al₂O₃", "precursor": "MoCl₅ [molybdenum pentachloride]", "inhibitor": "SiMe₃(NMe₂) [(dimethylamino)trimethylsilane]", "co-reactant": "H₂ [hydrogen]", "series": ["Selective deposition: MoCl₅ [molybdenum pentachloride], after SiMe₃(NMe₂) [(dimethylamino)trimethylsilane], on two surfaces. The first is bare Mo(110), and the second is each member in turn"], "method": "Plane-wave PAW DFT, on periodic slabs. Learned potentials quenched any glass and proposed the poses and paths, and r²SCAN+rVV10 refined the lowest, so it gives the structures, bond lengths and charges. The other functionals' energies are single points on those structures, with hybrids only where the slab has a gap. A lower pose or path may exist, and only a few sorts of first reaction were searched. On a layer those were up to three sorts at what is left of the surface, and one attack on the inhibitor.", "known_errors": "Such calculations failed our test of whether they predict a measured selectivity. A kinetic rule, which we fixed beforehand, turned their energies into a call of growth on one surface, on the other, or with no selectivity. It was right for 22 of 50 published cases (44%), where always saying “no selectivity” is right for 25. Of the 25 selective cases it got 6 and had 3 backwards, and it called 9 of the other 25 selective. Where all the functionals agreed it was right for 19 of 38. On 24 further cases it got 11, as does that same guess. This tests the slabs, the energies and that rule together, and says nothing of any one energy's accuracy. The simpler comparisons of rates that are given here weren't tested themselves, and neither they nor the methods' agreement should be read as a forecast of whether or where a film grows. Each surface is one small, ideal patch, which is taken to stay as it is. A rate is that of the most reactive site that was found, however scarce, so a face with few such sites can seem as reactive as one with many. Steps, grain boundaries, dirt, later reactions, the precursor's decomposition in the gas and the growth of nuclei are left out, so a ratio of first steps' rates isn't a film's selectivity. This method's transition states missed our check against measurements: r²SCAN+rVV10 put 18 of 19, mostly of small molecules on silicon and metals, lower against the gas than experiments do, and was off by 0.38 eV on average (76% of their mean size, or 3.7 decades in a rate at 250 °C), and rev-vdW-DF2 by 0.30 eV (59%). A second check judged r²SCAN+rVV10's mean errors by pass marks that we fixed beforehand. Its measurements are mostly of small molecules, and its desorptions mostly of weakly bound ones, near 200 K. The 55 free-energy barriers to desorption from metals were 22% off, mostly too high, which passes, but is no better than guessing one value for all (rev-vdW-DF2 was 30% off, mostly too low, and misses). Without Au and Ag r²SCAN+rVV10's error is 32%, which would miss. The 31 on bare oxides and graphite were 18% off, which passes (rev-vdW-DF2 was 29% off, and misses). The 20 prefactors of desorption were 1.5 decades off, mostly too high, which only just passes, but is no better than guessing one value for all. The 16 free-energy barriers to a first reaction on metals were 26% off, mostly too low, which misses (rev-vdW-DF2 was 26% off, mostly too low, and misses). The 14 free-energy barriers to a layer's decomposition on metals were 51% off, mostly too high, which misses, and is no better than guessing one value for all (rev-vdW-DF2 was 50% off, and misses). The worst was four times too high, in a perfect layer that left its fragments no free site, and 3 more layers gave no value. The 10 chances that a precursor reacts at a collision were 4.2 decades off, too high in 8, which misses, and is no better than guessing one value for all (rev-vdW-DF2 was 4.0 decades off, too high in 8, and misses). About half of those references are our estimates from the dose that saturates a face, whereas the calculation is for its best site. The 12 chances that H₂ or CH₄ reacts at a collision with a metal were 1.6 decades off, too high in 12, which passes (rev-vdW-DF2 was 1.0 decades off, too high in 10, and passes). The 43 full layers' densities were 27% off, which misses. On metals the outcome was right for 42 of 43 molecules that react on heating, and 18 of 27 that leave whole, which misses. Another 5 of its slowest cases hadn't ended. No rate was checked for a precursor of Mo, Ru or Hf, on a native oxide, or for any precursor on a layer. The fluorinated Al₂O₃ slab isn't in its lowest form. The values here count from the slab as it was prepared, unless they say otherwise.", "definitions": "Energies are electronic ones, in eV, with no zero-point term. A binding energy, a top and a reaction energy count from the surface and the molecule apart, and are negative where they lie lower. A reaction's top is its highest saddle, or what stands in for one, and its products may lie higher still. Its barrier is that top above the whole molecule's bound state, as it's given. No barrier was searched between that state and the gas or a path's start, so the desorption barrier is taken as the binding's size. A reaction's values are those of the site where its path was followed, and its product may lie lower at another. A table of the fastest reaction's rates takes each method's own fastest at each temperature. But on a layer each reaction's way in from the gas was followed too, and gives the top where it's the harder step. A layer's loss counts from the intact layer, with any co-reactant apart. It's that of one of the better-held molecules, so a weaker one may go sooner, and the last ones later. A method that has no value for it is given r²SCAN+rVV10's in the fates. Those and the uptakes are a freshly dosed layer's, before any co-reactant. A star marks what is bound to the surface, and ·H a molecule or ligand that has taken up a hydrogen.", "rates": {"about": "Rates are by transition-state theory, from each named method's energies on r²SCAN+rVV10's structures, with a value for each temperature. The spread is the range of the methods' logarithms. rev-vdW-DF2 and optB88-vdW are close kin, so their agreement shows little. Gases are ideal, with their translation, rigid rotation, symmetry number and spin. Calculated vibrations are r²SCAN+rVV10's harmonic ones, of the whole molecule and of the surface's light atoms that it engages. A small imaginary one counts as real, and any under 50 cm⁻¹ is raised to that. Vibrations from the clean face are r²SCAN+rVV10's harmonic ones for the same sort of state without the inhibitor, so they leave out any entropy that crowding takes. Estimated vibrations come from a rule of ours, which turns a gas's rigid motions into soft vibrations and is fitted to calculated ones, so their prefactors are only typical ones. On 919 calculated states, most of them outside that fit, it misses the free energy's thermal part by 12% on average (about 13-fold in a rate at 280 °C), and by far more with bulky ligands, so it's shifted to match a like calculated state where there is one. Every site is taken to cover 0.2 nm², to match the calculated one, to ignore its neighbours and to trap each molecule that strikes it while it's empty. Desorption follows from that by detailed balance. “At once” marks a constant over kT/h, about 10¹³ s⁻¹, where this theory fails and no spread is given. A reaction's rate is how fast an unreacted site is converted for good, if that were its only reaction. A product can fall back until its by-product leaves, or until a further step uses it up, which is assumed to take a second. Only the time that a site spends unreacted is counted, so a rate can exceed that step's. A reaction with no barrier, whose product lies below the bound molecule, is taken straight from the gas, with no wait as that molecule, so its rate is an upper limit. A layer's group that leaves as a molecule counts as lost only once it's in the gas. An H atom that splits off an arriving molecule on a metal is assumed not to return. The rate includes the wait for a molecule, so it can't exceed the collisions, and methods that all reach that limit may still differ on the barrier. Tunnelling, other conformers and a weakly bound molecule's free gliding are left out, so the spread isn't the whole error. These are single steps on an ideal face, and not rates of growth.", "celsius": [250, 400, 550], "pressures_Pa": {"precursor": 10, "inhibitor": 100, "co-reactant": 100}}, "surfaces": {"Mo(110)": {"is": "bare Mo(110)", "work_function_eV": {"r²SCAN+rVV10": 4.74}}, "fluorinated Al₂O₃": {"is": "amorphous Al₂O₃ with 7.2 F per nm²", "note": "This is one patch of 1.1 nm² of one glass, whose sites differ from each other and from other patches'.", "slab's_band_edges_from_the_vacuum_eV": {"r²SCAN+rVV10": {"highest_filled": -8.38, "lowest_empty": -3.87}, "HSE06-D3(BJ)": {"highest_filled": -9.28, "lowest_empty": -3.71}}}}, "precursor_on_the_clean_surfaces": {"Mo(110)": {"cell": "1.12 nm², 64 atoms before the gas, 3×3 k-points and 510 eV", "doubts": ["Some of these results are doubtful; see the notes after them."], "whole_molecule": {"held_by": "4 bonds between its Mo and the face's Mo and 8 bonds between its Cl and the face's Mo", "shortest_distances_Å": {"its Mo to the face's Mo": 2.58, "its Cl to the face's Mo": 2.41}, "its_most_stretched_bond": "Mo–Cl, by 16%", "bader_charge_of_the_bound_molecule_e": -1.8, "binding_energy_eV": {"r²SCAN+rVV10": -6.78, "rev-vdW-DF2": -6.31, "optB88-vdW": -6.23, "spread": "0.55 eV (8%)"}, "vibrations": "calculated", "desorption": {"log10_prefactor_per_second_at_400_C": 17.4, "log10_rate_constant_per_second": {"r²SCAN+rVV10": [-46.6, -32.3, -23.3], "rev-vdW-DF2": [-42.0, -28.8, -20.4], "optB88-vdW": [-41.3, -28.2, -19.9], "spread": [5.3, 4.1, 3.4]}}}, "fastest_reaction_by_r²SCAN+rVV10_at_400_C": {"equation": "MoCl₅ → MoCl₄* + Cl*", "doubts": ["Some of these results are doubtful; see the notes after them."], "sort": "scission of its Mo–Cl bond", "bader_charge_of_the_gas's_atoms_at_its_end_e": -2.19, "reaction_energy_eV": {"r²SCAN+rVV10": -7.56, "rev-vdW-DF2": -6.98, "optB88-vdW": -6.85, "spread": "0.71 eV (9%)"}, "vibrations": "calculated", "notes_on_the_results": {"doubts": ["No barrier was found on the path to its product, so its rate is an upper limit."]}}, "notes_on_the_results": {"doubts": ["The search for poses also met a reacted state (MoCl₅ → MoCl₃* + Cl* + Cl*) at about -7.7 eV in r²SCAN+rVV10, below the bound molecule and every product on the surface that is given. No path to it is given, so the molecule may be held more firmly than these values and rates suggest."]}}, "fluorinated Al₂O₃": {"cell": "1.11 nm², 103 atoms before the gas, 1×1 k-points and 570 eV", "doubts": ["Some of these results are doubtful; see the notes after them."], "whole_molecule": {"held_by": "1 bond between its Mo and the face's O and 2 bonds between its Cl and the face's Al", "shortest_distances_Å": {"its Mo to the face's O": 1.79, "its Cl to the face's Al": 2.18}, "its_most_stretched_bond": "Mo–Cl, by 25%", "bader_charge_of_the_bound_molecule_e": -0.51, "binding_energy_eV": {"r²SCAN+rVV10": -1.61, "rev-vdW-DF2": -1.39, "optB88-vdW": -1.62, "HSE06-D3(BJ)": -1.8, "spread": "0.41 eV (25%)"}, "vibrations": "calculated", "desorption": {"log10_prefactor_per_second_at_400_C": 17.5, "log10_rate_constant_per_second": {"r²SCAN+rVV10": [3.3, 6.5, 8.5], "rev-vdW-DF2": [5.4, 8.1, 9.8], "optB88-vdW": [3.2, 6.4, 8.4], "HSE06-D3(BJ)": [1.5, 5.1, 7.3], "spread": [3.9, 3.0, 2.5]}}}, "fastest_reaction_by_r²SCAN+rVV10_at_400_C": {"equation": "F* + MoCl₅ → Cl* + MoFCl₄ (one of its paths)", "doubts": ["Some of these results are doubtful; see the notes after them."], "sort": "a swap of its Cl for the face's F", "lengths_at_its_top_Å": {"Mo–Cl, parting": 2.53, "Mo–F, forming": 1.84, "Cl–Al, forming": 2.35}, "desorption_barrier_of_the_by_product_eV": {"r²SCAN+rVV10": 0.77, "rev-vdW-DF2": 0.63, "optB88-vdW": 0.79, "HSE06-D3(BJ)": 0.86, "spread": "0.23 eV (30%)"}, "vibrations": "calculated", "log10_prefactor_per_second_at_400_C": 12.1, "notes_on_the_results": {"doubts": ["Another proposed path, which might be lower, came to nothing in DFT.", "Its saddle is very loose, or another motion's."]}}, "other_reactions": [{"equation": "MoCl₅ → MoCl₄* + Cl*", "doubts": ["Its top is the highest structure on the lowest way through all that DFT's search calculated, and may be no true saddle."], "r²SCAN+rVV10": {"reaction_energy_eV": -1.73}, "notes_on_the_results": {"doubts": ["At 400 °C its product mostly falls back."]}}, {"equation": "F* + MoCl₅ → Cl* + MoFCl₄ (one of its paths)", "notes_on_the_results": {"doubts": ["At 400 °C its product mostly falls back."]}}], "notes_on_the_results": {"doubts": ["The face has rearranged under the bound molecule, in that 2 of its Al–O and 1 of its Al–F bonds parted. The binding includes that, and no barrier to it was searched for.", "The bound molecule has a bond far longer than in the gas (Mo–Cl, by 25%), so it's only loosely called whole."]}}}, "inhibitor_on_the_clean_surfaces": {"Mo(110)": {"cell": "1.12 nm², 64 atoms before the gas, 3×3 k-points and 510 eV", "whole_molecule": {"held_by": "1 bond between its N and the face's Mo", "shortest_distances_Å": {"its N to the face's Mo": 2.45}, "its_most_stretched_bond": "Si–N, by 5%", "bader_charge_of_the_bound_molecule_e": -0.12, "binding_energy_eV": {"r²SCAN+rVV10": -1.33, "rev-vdW-DF2": -1.1, "optB88-vdW": -1.15, "spread": "0.23 eV (17%)"}, "vibrations": "calculated", "desorption": {"log10_prefactor_per_second_at_400_C": 18.3, "log10_rate_constant_per_second": {"r²SCAN+rVV10": [6.1, 8.9, 10.6], "rev-vdW-DF2": [8.4, 10.6, 12.0], "optB88-vdW": [7.9, 10.3, 11.7], "spread": [2.3, 1.7, 1.4]}}}, "fastest_reaction_by_r²SCAN+rVV10_at_400_C": {"equation": "SiMe₃(NMe₂) → C₅H₁₄NSi* + H*, by C–H scission", "doubts": ["Some of these results are doubtful; see the notes after them."], "sort": "scission of one of its C–H bonds", "lengths_at_its_top_Å": {"C–H, parting": 1.43}, "bader_charge_of_the_gas's_atoms_at_its_end_e": -1.11, "reaction_energy_eV": {"r²SCAN+rVV10": -2.35, "rev-vdW-DF2": -2.03, "optB88-vdW": -1.97, "spread": "0.38 eV (16%)"}, "vibrations": "calculated", "log10_prefactor_per_second_at_400_C": 12.0, "notes_on_the_results": {"doubts": ["By r²SCAN+rVV10 at 400 °C its H could return within a second, so its rate holds only if that H is carried off.", "Its reaction energy is that of a lower form of the product, to which no way was calculated."]}}, "other_reactions": [{"equation": "SiMe₃(NMe₂) → SiC₄H₁₂N* + CH₃*", "doubts": ["Some of these results are doubtful; see the notes after them."], "r²SCAN+rVV10": {"reaction_energy_eV": -2.36}, "notes_on_the_results": {"doubts": ["At 400 °C its product mostly falls back.", "Its reaction energy is that of a lower form of the product, to which no way was calculated."]}}, {"equation": "SiMe₃(NMe₂) → SiMe₃* + NMe₂*", "doubts": ["Some of these results are doubtful; see the notes after them."], "r²SCAN+rVV10": {"reaction_energy_eV": -2.42}, "notes_on_the_results": {"doubts": ["No path was found.", "On its path the molecule comes near its periodic image, so the values include that contact."]}}]}, "fluorinated Al₂O₃": {"cell": "1.11 nm², 103 atoms before the gas, 1×1 k-points and 570 eV", "whole_molecule": {"held_by": "1 bond between its N and the face's Al", "shortest_distances_Å": {"its N to the face's Al": 2.02}, "its_most_stretched_bond": "Si–N, by 7%", "bader_charge_of_the_bound_molecule_e": 0.07, "binding_energy_eV": {"r²SCAN+rVV10": -1.91, "rev-vdW-DF2": -1.76, "optB88-vdW": -2.03, "HSE06-D3(BJ)": -1.92, "ωB97M-V": -2.0, "spread": "0.27 eV (14%)"}, "vibrations": "calculated", "desorption": {"log10_prefactor_per_second_at_400_C": 19.5, "log10_rate_constant_per_second": {"r²SCAN+rVV10": [3.0, 6.7, 9.0], "rev-vdW-DF2": [4.4, 7.8, 9.9], "optB88-vdW": [1.8, 5.8, 8.3], "HSE06-D3(BJ)": [2.9, 6.6, 8.9], "ωB97M-V": [2.1, 6.0, 8.4], "spread": [2.6, 2.0, 1.6]}}}, "fastest_reaction_by_r²SCAN+rVV10_at_400_C": {"equation": "F* + SiMe₃(NMe₂) → NMe₂* + SiMe₃F", "sort": "a swap of its NMe₂ for the face's F", "lengths_at_its_top_Å": {"Si–N, parting": 2.51, "Si–F, forming": 1.86, "N–Al, forming": 1.85}, "reaction_energy_with_the_by_product_in_the_gas_eV": {"r²SCAN+rVV10": 0.61, "rev-vdW-DF2": 0.54, "optB88-vdW": 0.5, "HSE06-D3(BJ)": 0.57, "ωB97M-V": 0.59, "spread": "0.11 eV (18%)"}, "desorption_barrier_of_the_by_product_eV": {"r²SCAN+rVV10": 0.98, "rev-vdW-DF2": 0.84, "optB88-vdW": 1.08, "HSE06-D3(BJ)": 1.02, "ωB97M-V": 1.02, "spread": "0.24 eV (24%)"}, "vibrations": "calculated", "log10_prefactor_per_second_at_400_C": 13.3}, "other_reactions": [{"equation": "SiMe₃(NMe₂) → SiMe₃* + NMe₂*", "doubts": ["Some of these results are doubtful; see the notes after them."], "r²SCAN+rVV10": {"reaction_energy_eV": -0.9}, "notes_on_the_results": {"doubts": ["At 400 °C its product mostly falls back.", "Its product is a neutral SiC₃H₉F with no bond to the face, which could desorb. That wasn't calculated, so its rate isn't that of anything's staying, and leaves out any escape before that product falls back."]}}]}}, "inhibitor_layers": {"Mo(110)": {"form": "a layer of SiC₅H₁₄N from SiMe₃(NMe₂), held by C–Mo and N–Mo bonds (SiMe₃(NMe₂) → SiC₅H₁₄N* + ½ H₂)", "molecules_in_the_cell": 3, "molecules_per_nm2": 2.0, "height_Å": 5.5, "bonds_to_the_face": {"C–Mo": {"for_each_molecule": 2.3, "mean_Å": 2.36}, "N–Mo": {"for_each_molecule": 1.0, "mean_Å": 2.44}}, "share_of_the_face_hidden_from_above": 0.82, "widest_opening_from_above_Å": 1.9, "widest_opening_with_one_missing_Å": 7.2, "energy_of_adding_the_first_eV": {"r²SCAN+rVV10": -1.64, "rev-vdW-DF2": -1.46, "optB88-vdW": -1.42, "spread": "0.22 eV (13%)"}, "loss_by_heat": {"equation": "C₅H₁₄NSi* → CH₂* + C₄H₁₂NSi*", "doubts": ["Only the scission of one of each molecule's Si–C bonds was searched. Its other bonds may part far sooner.", "Some of these results are doubtful; see the notes after them."], "reaction_energy_eV": {"r²SCAN+rVV10": -0.34, "rev-vdW-DF2": -0.27, "optB88-vdW": -0.13, "spread": "0.21 eV (62%)"}, "vibrations": "calculated and estimated", "log10_rate_of_crossing_its_top_per_molecule_per_second": {"r²SCAN+rVV10": [10.1, 10.6, 11.0], "rev-vdW-DF2": [10.3, 10.8, 11.1], "optB88-vdW": [9.4, 10.1, 10.5], "spread": [0.9, 0.7, 0.6]}, "notes_on_the_results": {"doubts": ["By r²SCAN+rVV10 at 400 °C its product mostly falls back, so its rate of crossing is an upper limit on its decomposing by this path.", "In C₅H₁₄NSi* → CH₂* + C₄H₁₂NSi* nothing was followed to the gas. Its products lie where the path ended, which may be far above their lowest places. So the molecule may decompose nearly as fast as it crosses that top."]}}, "loss_by_H₂": {"equation": "C₅H₁₄NSi* + H₂ → SiMe₃(NMe₂) + H*", "doubts": ["Some of these results are doubtful; see the notes after them."], "reaction_energy_with_the_by_product_in_the_gas_eV": {"r²SCAN+rVV10": 0.46, "rev-vdW-DF2": 0.46, "optB88-vdW": 0.58, "spread": "0.12 eV (26%)"}, "vibrations": "calculated", "notes_on_the_results": {"doubts": ["Its path passes through a minimum at -1.47 eV in r²SCAN+rVV10, and its rate includes the wait there, with another state's vibrations standing in for that minimum's.", "This is of H₂'s binding. The bound molecule has a bond far longer than in the gas (H–H, by 25%), so it's only loosely called whole.", "The layer is crowded, in that its weakest molecule gains 0.4 eV less than a lone one in r²SCAN+rVV10. Any one molecule's loss can relieve that, so a fast loss may only thin the layer."]}}}, "fluorinated Al₂O₃": {"form": "a layer of whole SiMe₃(NMe₂) molecules (SiMe₃(NMe₂) → SiMe₃(NMe₂)*)", "doubts": ["Some of these results are doubtful; see the notes after them."], "molecules_in_the_cell": 1, "molecules_per_nm2": 0.9, "height_Å": 4.0, "bonds_to_the_face": {"N–Al": {"for_each_molecule": 1.0, "mean_Å": 2.02}}, "share_of_the_face_hidden_from_above": 0.39, "widest_opening_from_above_Å": 6.6, "energy_of_adding_the_first_eV": {"r²SCAN+rVV10": -1.9, "rev-vdW-DF2": -1.76, "optB88-vdW": -2.03, "HSE06-D3(BJ)": -1.92, "ωB97M-V": -2.0, "spread": "0.27 eV (14%)"}, "notes_on_the_results": {"doubts": ["The layer that we call full hides 39% of the face, not counting the face's own groups, and has an opening 6.6 Å wide. One more molecule can be added, and only our criterion on its energy stops the layer there."]}}}, "precursor_on_a_full_layer": {"fluorinated Al₂O₃": "It wasn't calculated, since this layer isn't shown to stay at any of these temperatures, by any of the methods."}, "precursor_on_a_layer_with_one_molecule_missing": {"Mo(110)": {"note": "These take the layer as given, though r²SCAN+rVV10 doesn't show it to stay at 250 or 400 or 550 °C.", "cell": "1.54 nm², with 130 atoms in the slab and its layer, 2×2 k-points and a cutoff of 510 eV", "not_searched": ["No further reaction was searched, since in the learned potential the precursor reacts freely with the face itself."], "whole_molecule": {"held_by": "bonding of its Mo to the face's Mo and bonding of its Cl to the face's Mo", "shortest_distances_Å": {"its Cl to the face's Mo": 2.45, "its Mo to the face's Mo": 2.63}, "height_of_its_Mo_above_the_undisturbed_layer's_highest_heavy_atom_Å": -2.5, "bader_charge_of_the_bound_molecule_e": -1.97, "binding_energy_eV": {"r²SCAN+rVV10": -7.35, "rev-vdW-DF2": -6.75, "optB88-vdW": -6.74, "spread": "0.61 eV (8%)"}, "vibrations": "estimated", "desorption": {"log10_prefactor_per_second_at_400_C": 18.1, "log10_rate_constant_per_second": {"r²SCAN+rVV10": [-51.4, -35.9, -26.1], "rev-vdW-DF2": [-45.7, -31.4, -22.4], "optB88-vdW": [-45.6, -31.4, -22.4], "spread": [5.8, 4.5, 3.7]}}}, "fastest_reaction_by_r²SCAN+rVV10_at_400_C": {"equation": "MoCl₅ → MoCl₄* + Cl*", "doubts": ["Some of these results are doubtful; see the notes after them."], "sort": "scission of its Mo–Cl bond", "reaction_energy_eV": {"r²SCAN+rVV10": -7.4, "rev-vdW-DF2": -6.86, "optB88-vdW": -6.82, "spread": "0.58 eV (8%)"}, "vibrations": "from the clean face and estimated", "notes_on_the_results": {"doubts": ["No barrier was found on the path to its product, so its rate is an upper limit.", "That nothing hinders its way from the gas is the learned potential's finding alone."]}}, "other_reactions": [{"equation": "MoCl₅ → its products* (Mo–Cl parted)", "doubts": ["Some of these results are doubtful; see the notes after them."], "r²SCAN+rVV10": {"reaction_energy_eV": -7.59}, "notes_on_the_results": {"doubts": ["No barrier was found.", "That nothing hinders its way from the gas is the learned potential's finding alone."]}}]}, "fluorinated Al₂O₃": "It wasn't calculated, since this layer isn't shown to stay at any of these temperatures, by any of the methods."}, "comparison": {"about": "These are calculated steps on ideal slabs, and no forecast of whether or where a film grows, even where the methods agree. A rule that we built on such steps called 22 of 50 published cases of selective deposition rightly (44%), where always saying “no selectivity” gets 25. What follows comes from the same states as the rates above. The precursor's uptake is how often an empty site gains it for at least a second. Where the bound molecule stays that long, every collision is assumed to count, less any that a calculated saddle before that state turns back. Otherwise it's the collisions times the chance of its likeliest reaction that leaves its central atom there. It has a range where a product can fall back or carry that atom off, or where the whole molecule, if it ignored its neighbours, would fill most sites but leaves within a second, as the further step that uses that state up takes a second or no time. Where r²SCAN+rVV10 has a by-product leave within that second, its calculated exit is the further step, and gives no range. By our own criterion the inhibitor stays where a lone molecule takes the layer's form within 100 s at 100 Pa, and then can't return to the gas within a second. A form that loses an H to a metal, or an acidic one to a bare metallic nitride's N or a metal's adsorbed O (whose hop to the metal is assumed), stays instead unless it's over 0.2 eV uphill in free energy, with that H adsorbed or gone as H₂ at 0.1 Pa, and always where we lack the H's energy. The layer is then taken to be complete, unless heat removes one of its molecules, or takes one over the top of a scission on a metal (other than a β hydrogen's), within a second, which may only thin it, and the precursor then has no rate. Nor has it where a form that wouldn't last crosses such a top, or loses one of two fragments other than H, sooner than it returns to the gas. Otherwise, where no form stays the surface is taken to be clean, though a few molecules may still break there, and where only another form does, whose layer wasn't calculated, the precursor has no rate. A layer is full by our own cut-off on what a further molecule gains, and a missing molecule's site is as it was before the inhibitor came. Further bonds, cross-links and reactions of a molecule's leftover ligands are left out, and only a few sorts of loss were searched. A form that has given off a by-product is assumed not to return, though on a hydroxylated oxide it might, by taking a neighbouring OH's proton.", "the_inhibitor's_fate": {"Mo(110)": {"note": "These leave out a possible way of decomposing, which wasn't searched.", "r²SCAN+rVV10": ["thins or decomposes", "thins or decomposes", "thins or decomposes"], "rev-vdW-DF2": ["thins or decomposes", "thins or decomposes", "thins or decomposes"], "optB88-vdW": ["thins or decomposes", "thins or decomposes", "thins or decomposes"]}, "fluorinated Al₂O₃": {"r²SCAN+rVV10": ["reacts too slowly to stay", "reacts too slowly to stay", "stays in another form"], "rev-vdW-DF2": ["reacts too slowly to stay", "reacts too slowly to stay", "reacts too slowly to stay"], "optB88-vdW": ["reacts too slowly to stay", "stays in another form", "stays in another form"], "HSE06-D3(BJ)": ["reacts too slowly to stay", "stays in another form", "stays in another form"], "ωB97M-V": ["reacts too slowly to stay", "stays in another form", "stays in another form"]}}, "log10_of_the_precursor's_uptake_on_Mo(110)_over_that_on_fluorinated Al₂O₃": {"without the inhibitor": {"r²SCAN+rVV10": ["0.0 to 1.9", "0.0 to 5.3", "0.0 to 7.4"], "rev-vdW-DF2": ["0.0 to 4.0", "0.0 to 7.0", "0.0 to 8.8"], "optB88-vdW": ["0.0 to 2.1", "0.0 to 5.5", "0.0 to 7.6"], "spread": [2.1, 1.7, 1.4]}}, "at_400_C": {"without the inhibitor": "By r²SCAN+rVV10, on Mo(110) the precursor binds by 6.8 eV and stays, and is assumed to be taken up at every collision, which is an upper limit, as any barrier on its way in is left out. On fluorinated Al₂O₃ the precursor is taken up by reacting (MoCl₅ → MoCl₄* + Cl*), at very roughly 10^-1 s⁻¹, or at very roughly 10^4 s⁻¹ if that product, which can fall back, is used up at once. On fluorinated Al₂O₃ the top is approximate, so the rate is rough. On fluorinated Al₂O₃ the precursor also reacts and leaves again (F* + MoCl₅ → Cl* + MoFCl₄ (one of its paths)), at about 10^2 s⁻¹, which doesn't deposit its central atom but changes the face. Its calculated uptake is left undecided between the two by all 3 methods."}}, "run_times": {"about": "Measured hours of all the calculations that this pair draws on, most of which other records share. A card is a GPU.", "programs": ["dft", "dft", "PET-MAD-S 1.6.0", "simple-dftd3 1.7"], "r²SCAN+rVV10": {"core_hours": 1772.93}, "rev-vdW-DF2": {"core_hours": 124.23}, "optB88-vdW": {"core_hours": 119.78}, "HSE06-D3(BJ)": {"core_hours": 50.15, "card_hours": 0.01}, "ωB97M-V": {"core_hours": 43.92, "card_hours": 0.01}, "searches, and other runs": {"core_hours": 413.64, "card_hours": 0.2}}}